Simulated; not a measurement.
{"formula": "CaNi4Al8", "space_group": "I4/mmm", "property": "optical response and colour of a metal", "method": {"name": "r²SCAN", "program": "dft", "known_error": "In our tests on 21 metals, its reflectance near 633 nm missed the measured one by 4 percentage points in the median, but by 19 to 28 in copper, TiN and AuAl₂, and in an earlier test by 38 in VN."}, "notes": ["The spectrum is that of independent particles, without local fields or spin–orbit coupling. The free electrons' damping isn't calculated, but taken as 0.1 eV. The transitions between bands are smeared by 0.1 eV, and their lifetimes, which would smooth peaks and dips, are left out.", "A reflectance is a flat surface's at normal incidence, and the colour is that of its mirror reflection in daylight. They and ε are means over polarisations. The film is free-standing and has that mean ε, and the sunlight is AM1.5G. The sphere is far smaller than the wavelength, and a value for a range is a mean over photon energy. The dip is the lowest clear local minimum from 390 to 750 nm, and its place is only rough.", "The lowest plasmon is taken as the first energy at which ε₁ rises through zero with an ε₂ under 2, or under 5 if that zero is sharp. The strongest peak of energy loss can lie far higher. Over 8 eV ε₁ often grazes zero, so the plasmon can be many eV wide, and another zero could have counted. Its energy hasn't been tested against measurement."], "structure": {"cell": {"a": 8.561, "c": 5.046}, "sites": [["Ca", "2a", 0, 0, 0], ["Ni", "8f", 0.25, 0.25, 0.25], ["Al", "8i", 0.3435, 0, 0], ["Al", "8j", 0.2764, 0.5, 0]], "relaxed_in": "r²SCAN", "starting_structure": "a calculated one from the Alexandria database"}, "values": {"unscreened_plasma_energy_of_free_electrons_eV": 4.15, "least_unscreened_plasma_energy_over_polarisations_eV": 3.61, "polarisation_of_plasmon_and_onset": "across c", "lowest_plasmon_eV": 16.56, "interband_onset_eV": null, "reflectance_percent": {"450 nm": 55, "550 nm": 46, "633 nm": 46, "650 nm": 47}, "permittivity_at_633_nm": {"ε1": 2.4, "ε2": 13}, "dip_in_reflectance": {"wavelength_nm": 600, "reflectance_percent": 44}, "interband_ε2": {"0.5 eV": 78, "0.75 eV": 49, "1 eV": 41, "1.25 eV": 35, "1.5 eV": 19, "2 eV": 13, "3 eV": 20, "5 eV": 10}, "colour_CIELAB": {"L*": 74, "a*": 1, "b*": -8, "C*": 8}, "sunlight_absorbed_by_an_opaque_piece_percent": 41, "daylight_through_a_10_nm_film_percent": 27, "width_of_hyperbolic_range_eV": 0.0, "absorption_of_a_small_sphere_in_water_um2_per_um3": {"400 to 700 nm": 12, "700 to 1350 nm": 5.7}, "mean_interband_ε2_from_800_to_2500_nm": 42}, "ground_state": {"method": "r²SCAN", "program": "dft", "energy_above_hull_meV_per_atom": 28, "magnetic_order": "none"}, "notes_on_the_results": {"notes": ["The free electrons' plasma energy is 4.15 eV (4.4 across c and 3.6 along c). The plasmon is given for light polarised across c, where the crystal conducts best. That polarisation's ε₁ first rises through zero at 1.98 eV, but with an ε₂ of 13 that is too damped to count as a plasmon. The lowest zero that is sharp, or has little loss, is the plasmon at 16.56 eV.", "Up to 8 eV, the mean ε₂ of the transitions between bands has a local peak of 22 at 2.6 eV. For light polarised across c, the ε₂ of the transitions between bands is already over 1 at 0.3 eV, the lowest energy that is looked at, so no onset is given. A clear window, in which it stays under 1 just above the plasmon, is looked for only where the plasmon lies under 5 eV.", "At 633 nm, by axis, ε is −0.50 + 13i across c and 8.2 + 13i along c. Depending on the polarisation, it reflects 48% across c and 42% along c, a contrast of 6 points.", "Between 0.5 and 5 eV, a small sphere of it in water absorbs with its most prominent peak at 1.87 eV, where its cross-section for each volume is 13 μm² per μm³ and ε is −3.0 + 13i for the polarisation that absorbs most. By 5 eV that cross-section has risen further, to 53. The sphere's plasmon needs ε₁ near −3.5 and a small ε₂.", "From 1.46 eV to 1.97 eV, ε₁ is negative for one polarisation and positive for another, and that is the widest of several such stretches. But to count as hyperbolic it has to be larger in size than ε₂ in both, and no such range is 0.05 eV wide. Within that stretch it comes nearest at 1.76 eV, where ε is −7.3 + 13i across c and 6.2 + 12i along c."]}, "run_times": {"this_property": ["r²SCAN single point with independent-particle optics (13 atoms, 320 k-points, 80-point k-mesh for the optics, 138 bands, k·p interpolation between the k-points): 63 s on 4 vCPUs (AMD EPYC)."]}}